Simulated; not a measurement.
{"formula": "Mg3PtO2(BO3)2", "space_group": "C2/m", "property": "electric field gradients and quadrupole couplings", "method": {"name": "r²SCAN", "program": "dft", "known_error": "In our tests on 74 crystals, 83 quadrupole couplings of various elements lay typically 10% from the measured ones, and within 25% four times in five, though small ones can be far off."}, "notes": ["The gradients are for atoms at rest. Vzz is the tensor's principal value of largest size. A coupling is the size of eQVzz/h, for the isotope's tabulated quadrupole moment Q (Stone, IAEA, INDC(NDS)-0833, 2021). A site's number counts its element's sites in the structure's order.", "Spin–orbit coupling is left out, which can move the gradients at and beside Pt. In our tests it moved some heavy elements' by next to nothing, and Bi's in Bi₂Se₃ by over half.", "The remaining notes are on the crystal's structure and ground state.", "In our tests on compounds of Rh, Ir, Pd, Pt or Au with oxygen or a halogen, the gap in r²SCAN was typically 30 to 50% narrower than HSE06's, which may itself be too wide."], "caution": "Some of these results are doubtful; see the notes after them.", "structure": {"cell": {"a": 16.818, "b": 3.118, "c": 5.214, "beta": 90.37}, "sites": [["Mg", "2a", 0, 0, 0], ["Mg", "4i", 0.185, 0, 0.3338], ["Pt", "2d", 0, 0.5, 0.5], ["B", "4i", 0.3503, 0, 0.1572], ["O", "4i", 0.0589, 0, 0.342], ["O", "4i", 0.3088, 0, 0.38], ["O", "4i", 0.3223, 0, 0.9164], ["O", "4i", 0.4363, 0, 0.1704]], "relaxed_in": "r²SCAN", "starting_structure": "a calculated one from the Open Quantum Materials Database"}, "values": {"sites": {"Mg1": {"Vzz_1e21_V_per_m2": -1.44, "asymmetry": 0.6, "isotope": "25Mg", "quadrupole_coupling_size_MHz": 6.94, "highest_NQR_line_MHz": 1.96}, "Mg2": {"Vzz_1e21_V_per_m2": 0.6, "asymmetry": 0.18, "isotope": "25Mg", "quadrupole_coupling_size_MHz": 2.87, "highest_NQR_line_MHz": 0.855}, "Pt": {"Vzz_1e21_V_per_m2": null}, "B": {"Vzz_1e21_V_per_m2": 2.73, "asymmetry": 0.63, "Vzz_axis": "along b", "isotope": "11B", "quadrupole_coupling_size_MHz": 2.68, "highest_NQR_line_MHz": 1.42}, "O1": {"Vzz_1e21_V_per_m2": -12.2, "asymmetry": 0.56, "isotope": "17O", "quadrupole_coupling_size_MHz": 7.53, "highest_NQR_line_MHz": 2.14}, "O2": {"Vzz_1e21_V_per_m2": -6.06, "asymmetry": 0.85, "isotope": "17O", "quadrupole_coupling_size_MHz": 3.75, "highest_NQR_line_MHz": 1.02}, "O3": {"Vzz_1e21_V_per_m2": -7.69, "asymmetry": 0.55, "isotope": "17O", "quadrupole_coupling_size_MHz": 4.76, "highest_NQR_line_MHz": 1.36}, "O4": {"Vzz_1e21_V_per_m2": 9.32, "asymmetry": 0.32, "isotope": "17O", "quadrupole_coupling_size_MHz": 5.77, "highest_NQR_line_MHz": 1.7}}}, "ground_state": {"method": "r²SCAN", "program": "dft", "energy_above_hull_meV_per_atom": 0, "magnetic_order": "none"}, "notes_on_the_results": {"notes": ["In 10²¹ V/m², Vzz comes out as +7.18 (asymmetry 0.26) at Pt. That isn't given as a value, since it's what is left of large parts that cancel, on which our codes have disagreed.", "By Löwdin's projections, B's p orbital along the axis of Vzz holds 0.54 electrons, and the two across it 0.64 each on average. These counts move charge from anions to cations, so they compare only between sites with like neighbours, and to about 0.03 electron. In our tests an imbalance of under 0.2 electron followed the gradient poorly.", "Where the asymmetry is near 1, Vzz's sign and axis say little."]}, "run_times": {"this_property": ["r²SCAN single point with electric field gradients (14 atoms, 288 k-points): 13 s on 4 vCPUs (AMD EPYC).", "r²SCAN single point (14 atoms, 288 k-points): 22 s on 4 vCPUs (AMD EPYC).", "Together these used 2.3 vCPU-minutes."]}}